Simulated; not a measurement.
{"formula": "Co3Si", "space_group": "P6_3/mmc", "property": "electron–phonon coupling and superconductivity", "method": {"name": "An attempt at harmonic phonons and their coupling to the electrons by linear response in r²SCAN, without spin–orbit coupling, and then at the isotropic Eliashberg equations, with an assumed μ* of 0.13, the conventional value (arXiv:cond-mat/9604124), which we take at the phonons' root mean square energy", "program": "dft", "known_error": "In our tests on 39 superconductors it gave 0.3 to 5.5 times the measured transition temperature, and typically 1.3 times, on 20 its λ was typically 1.5 times the value inferred from experiment, and a few metals that hardly superconduct, or don't, got transitions of up to 12 K."}, "notes": ["The remaining notes are on the crystal's structure and ground state.", "A real form can lie above another if it is made at high pressure or temperature. DFT can also misrank two forms, as r²SCAN puts rutile above anatase, and hcp Co above bcc.", "r²SCAN puts the magnetic metals Cr, Fe and Co too low in energy beside many of their compounds, so one that has been made can seem unstable, most of all where that element is among its competing phases.", "r²SCAN can give a metal moments that are too large, or that the real one lacks, and can choose the wrong order."], "caution": "Some of these results are doubtful; see the notes after them.", "structure": {"cell": {"a": 4.908, "c": 4.06}, "sites": [["Co", "6h", 0.8311, 0.6622, 0.25], ["Si", "2c", "1/3", "2/3", 0.25]], "relaxed_in": "r²SCAN", "starting_structure": "a calculated one from the Materials Project"}, "values": {"electron_phonon_coupling_lambda": null, "superconducting_temperature_K": null}, "ground_state": {"method": "r²SCAN", "program": "dft", "energy_above_hull_meV_per_atom": 96, "magnetic_order": "ferromagnetic"}, "notes_on_the_results": {"notes": ["No value is given. The ground state has moments, which a run in PBEsol didn't keep, and this calculation is of the crystal without them.", "The run's numbers follow all the same. They may be far off.", "The DFT code relaxed the crystal again in r²SCAN, where its volume is 4.3% smaller and its cell's proportions change by 3%. Linear response gave its harmonic phonons and their coupling to the electrons, on a mesh that stands for a supercell 12 Å wide. The electrons' smearing of 0.4 eV, with which the phonons were calculated, can hide a weak charge-density wave. For the sums over the Fermi surface, the phonons and their coupling were interpolated onto a much denser mesh.", "Coupling: λ = 0.38, with 1.18 states per eV per atom at r²SCAN's Fermi level. The density of states is averaged over much less than 0.1 eV, and a mean over that range differs from it. The phonons that couple have a logarithmic mean of 26.8 meV and a root mean square of 29.8 meV, so λ⟨ω²⟩ = 342 meV². That product goes inversely as the mass of the atoms that move, so it weighs light atoms most, and compares the strength of scattering only between crystals of like masses. The highest phonon is 48.2 meV.", "Phonons under 27.6 meV give half of λ. By wavevector, the 34% of the zone that couples most strongly gives half. The three lowest of the 24 branches give 14%. By the atoms that move, Co gives 0.32 and Si gives 0.07.", "Transition: the isotropic Eliashberg equations give 0.36 K with an assumed repulsion of μ* = 0.13 at the phonons' root mean square energy, 0.94 K with 0.10 and none down to 0.1 K with 0.16. McMillan's formula gives 0.41 K, and Allen and Dynes's 0.42 K.", "The anisotropic equations, which let the gap vary over the Fermi surface as it can in a clean crystal, and follow the density of states away from the Fermi level, give 0.41 K. At a quarter of that temperature, the middle 90% of the states at the Fermi level have gaps of 0.048 to 0.069 meV, a spread of 37% of their mean. With a transition under 1 K, that spread is unsure, and isn't among the values.", "The coupling makes the electrons 1 + λ = 1.38 times as heavy, and with that their heat capacity over the temperature is γ = 15.41 mJ/(mol K²) per formula unit. The bands alone give a plasma energy of E = 3.2 eV and a Fermi speed of v = 0.18 × 10⁶ m/s, in the mean over directions. Without defects, the London penetration depth is then ħc√(1 + λ)/E = 73 nm. Mitrović's fit gives a superconducting gap of Δ = 0.0551 meV for the isotropic transition, and so a coherence length of ħv/(πΔ(1 + λ)) = 503 nm.", "With an eighth of the points on the mesh for the Fermi surface, λ comes out 2% lower, and the transition within 0.1 K. The full mesh's density of states is within 3% of the converged one. The phonons' own mesh wasn't refined. The phonons were calculated directly at none of the wavevectors that would double the primitive cell, so an instability there could be missed.", "The Fermi level lies on a narrow peak, where the density of states is 26% above its mean over about 0.2 eV either way. The smeared phonons don't feel that peak, and scattering would wash it out, so λ may be too high. Spin fluctuations are left out, and if they are strong here they would lower the transition, or remove it.", "The remaining notes are on the crystal's structure and ground state.", "The crystal lies 96 meV per atom above another structure of this formula, one built by analogy with a form of Fe₃Si, in space group Fm-3m."]}, "run_times": {"this_property": ["r²SCAN single point, 2 runs (8 atoms): 5 s (150 k-points) and 14 s (1,300 k-points) on 4 vCPUs (AMD EPYC).", "r²SCAN relaxation (8 atoms, 576 k-points, 6 steps): 13 s on 4 vCPUs (AMD EPYC).", "r²SCAN DFPT electron–phonon coupling with its ground state, Boltzmann resistivity and Eliashberg equations (8 atoms, 9×9×9 k-mesh, 3×3×3 q-mesh, 22×22×22 fine k- and q-mesh): 73 min on 60 vCPUs (Intel Xeon).", "Together these used 73 vCPU-hours."]}}